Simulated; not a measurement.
{"formula": "V2(PO4)3", "space_group": "P-1", "property": "refractive index and optical absorption", "method": {"name": "r²SCAN+U by independent particles, moved to HSE06's gap, without excitons, local fields, phonons or spin–orbit coupling", "program": "dft", "known_error": "We have no test on magnets, and in our tests on 54 other crystals with direct gaps over 1.2 eV, it missed the refractive index measured below the gap by 3% on average."}, "notes": ["HSE06 can hold up moments and open a false gap in a compound that is really a metal, as many with one d electron or a mixed valence are.", "The onsets share the error of HSE06's gap. In our tests on seven magnetic oxides of Ti or V, HSE06's gap was 0.9 to 2.2 eV wider than the measured one.", "Coordinates of k are in the reciprocal axes of the conventional cell.", "The remaining notes are on the crystal's structure and ground state.", "r²SCAN+U can choose the wrong magnetic order, or give one to a crystal that really has none.", "A U can give moments to a compound with one d electron that really has none, as it does the metal SrVO₃, and VO₂, whose ions really pair."], "caution": "Some of these results are doubtful; see the notes after them.", "structure": {"cell": {"a": 8.286, "b": 8.318, "c": 8.601, "alpha": 61.39, "beta": 61.51, "gamma": 60.27}, "sites": [["V", "2i", 0.1398, 0.1332, 0.0838], ["V", "2i", 0.354, 0.3627, 0.4272], ["P", "2i", 0.0235, 0.4673, 0.2538], ["P", "2i", 0.2489, 0.9702, 0.7509], ["P", "2i", 0.4685, 0.7507, 0.2512], ["O", "2i", 0.0088, 0.3637, 0.9224], ["O", "2i", 0.0917, 0.9044, 0.7714], ["O", "2i", 0.0992, 0.2741, 0.2171], ["O", "2i", 0.1618, 0.5298, 0.5807], ["O", "2i", 0.1871, 0.4676, 0.2918], ["O", "2i", 0.1932, 0.992, 0.9402], ["O", "2i", 0.2315, 0.1653, 0.5984], ["O", "2i", 0.2684, 0.9107, 0.235], ["O", "2i", 0.3736, 0.1846, 0.9252], ["O", "2i", 0.4476, 0.813, 0.716], ["O", "2i", 0.4763, 0.5585, 0.265], ["O", "2i", 0.4882, 0.7436, 0.4227]], "relaxed_in": "r²SCAN+U (U = 1 eV on V)", "starting_structure": "a calculated one from the Alexandria database"}, "values": {"refractive_index_at_long_wavelengths": 2.09, "electronic_permittivity": 4.38, "refractive_index_at_589_nm": 2.56, "refractive_index_at_589_nm_by_polarisation": {"at 37° from b": 2.37, "at 28° from c": 2.48, "at 58° from a": 2.81}, "birefringence_at_long_wavelengths": 0.076, "birefringence_at_589_nm": 0.437, "abbe_number": null, "onset_of_direct_absorption_at_1_per_μm_eV": 2.08, "onset_above_band_gap_eV": 0.02, "onset_of_direct_absorption_at_10_per_μm_eV": 2.39, "direct_absorption_at_589_nm_per_μm": 3.9, "efficiency_of_an_ideal_solar_cell_0.5_μm_thick_by_direct_absorption_percent": 19.9}, "ground_state": {"method": "r²SCAN+U", "program": "dft", "energy_above_hull_meV_per_atom": 25, "magnetic_order": "ferromagnetic", "kind_of_order_is_decided_in_this_method": false}, "notes_on_the_results": {"notes": ["Every transition is moved up by 1.32 eV, which makes the least direct gap 2.08 eV, as in HSE06. The band gap in HSE06 is 2.06 eV, and without phonons nothing is absorbed between the two.", "The transition across r²SCAN+U's least direct gap, at the zone-boundary point k = (0, 0, 0.5), is forbidden or nearly so: its Kane energy 2|p|²/m is under 0.01 eV. The first transition at that point whose mean Kane energy is 1 eV or more lies 2.75 eV higher.", "The polarisations' onsets lie close together: their spread, from where one reaches 1 per μm to where all do, is 0.05 eV.", "Up to 9 eV, the mean ε₂, smoothed by 0.1 eV, has peaks of 1.5 at 2.3 eV, 6.1 at 3.8 eV and 2.3 at 7.5 eV.", "Light of 589 nm lies above the direct gap, so the index there is the real part of a complex one, which we haven't tested and which can change fast with the wavelength. The mean index doesn't rise from 656 nm to 486, where it is 2.30 and 2.21, so it has no Abbe number.", "Sunlight (AM1.5G) offers 13.3 mA/cm² above the band gap of 2.06 eV, of which a film 500 nm thick on a mirror, with no reflection at its front, absorbs 12.3. With only the radiative loss of a perfect absorber with that gap, a film's efficiency would be 19.9%. That is as uncertain as the absorption near the edge.", "The shift exceeds the gap that it corrects, so the strength of the absorption near the edge is uncertain. Where that absorption is strong, the index is uncertain too, even at long wavelengths. In a magnet one shift for all transitions is crude, and those within an ion's own shell, which colour many such crystals, are missing.", "The remaining notes are on the crystal's structure and ground state.", "The magnetic order is undecided, since the lowest states are too close to rank with confidence."]}, "run_times": {"this_property": ["HSE06 single point with band energies (34 atoms, 3×3×3 k-mesh, bands at 13 k-points, spin-polarised): 83 s on 32 vCPUs (AMD EPYC).", "r²SCAN+U single point with independent-particle optics (34 atoms, 120 k-points, 60-point k-mesh for the optics, 229 bands, k·p interpolation between the k-points, spin-polarised): 2.2 min on 16 vCPUs (AMD EPYC).", "r²SCAN+U single point with independent-particle optics (34 atoms, 120 k-points, 1 k-point for the optics, 63 empty bands, spin-polarised): 2.0 min on 16 vCPUs (AMD EPYC).", "Together these used 1.9 vCPU-hours."]}}